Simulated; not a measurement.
{"material": "amorphous SiO₂/largely crystalline HfO₂ with an oxide layer of 50% Mg and 50% Sr", "family": "dipole layers between amorphous silica and largely crystalline hafnia", "design": {"dopant": "Mg", "codopant": "Sr", "share": 50}, "added_cations_1e14_per_cm2": {"Mg": 3.63, "Sr": 3.63}, "method": "Learned potentials made this structure. NEP89 quenched the two films, and PET-MAD relaxed them, and then, with every mass set to 25 u, melted the middle of the stack at 5000 K, held it at 3200 K for 4.5 ps, cooled it to 1400 K in 9 ps and then to 100 K, and relaxed it. r²SCAN at 500 eV (PAW, Γ point, dipole correction) then relaxed it for up to 12 steps, towards 0.12 eV/Å. Atoms tagged 0 stayed where the potentials put them, and those tagged 2 moved as one body. The undoped stacks' and crystalline oxides' values were calculated beforehand in the DFT code, with the same PAW files. A threshold shift is the vacuum step of a blank, which is the same stack with a layer of HfO₂, less this stack's.", "check_against_measurements": "This method missed its check: for six elements, differences between mean shifts were 0.32 V off, where 0.25 was allowed and predicting no change gives 0.44. That supports a large change's direction, and not its size. The other quantities are unchecked. Measured with Sr alone, in other stacks: the most negative of five caps of unknown dose (Kirsch et al., Applied Physics Letters, 2008), whose shifts were 0.25 to 0.6 V in size (Sivasubramani et al., VLSI Symposium 2007).", "limits": "There is no silicon channel, gate metal or fixed charge, and the layer was put at the interface by hand. The potentials have no explicit long-range electrostatics. PET-MAD's energies favour large dipoles more than r²SCAN's do, so it probably exaggerates differences between layers. The slab's free faces can set its gap. The melt's height is fixed by an assumed volume for each oxide, which the added thickness mostly repeats.", "note": "This is one small glass. Its step scatters from glass to glass by 0.6 to 1.2 V, depending on the layer, so only the mean of many is a prediction. A state's shares are as the DFT code divides it among the atoms, and another division would give other shares.", "zero_of_the_shifts": "The blank only adds HfO₂ to HfO₂, which should shift nothing, yet its vacuum step lies 0.26 ± 0.05 V from that of the stack with no layer, for an unknown cause. So the zero of these shifts is unsure by about that much, and those from the blank were mostly more negative than the measured ones.", "threshold_shift_of_all_cells_V": {"mean": -0.717, "standard_error": 0.08, "cells": 128, "mean_from_the_stack_with_no_layer": -0.452}, "r2SCAN": {"vacuum_step_hafnia_less_silica_eV": -0.333, "slab_gap_eV": 3.935, "highest_filled_state_shares": {"O": 0.95, "Si": 0.01, "Hf": 0.03, "Mg": 0.01, "Sr": 0.01}, "lowest_empty_state_shares": {"O": 0.69, "Si": 0.22, "Hf": 0.01, "Mg": 0.05, "Sr": 0.03}, "threshold_shift_V": -0.665, "largest_force_left_eV_per_angstrom": 0.112, "dopants": {"Mg": {"effective_coordination_number": 4.32, "oxygen_bond_angstrom": 2.02, "share_of_its_oxygens_on_Si": 0.41, "share_of_its_oxygens_on_Hf": 0.65}, "Sr": {"effective_coordination_number": 5.16, "oxygen_bond_angstrom": 2.502, "share_of_its_oxygens_on_Si": 0.39, "share_of_its_oxygens_on_Hf": 0.74}}, "Si_O_Si_bridges": 44, "oxygens_on_one_Si": 8, "O_O_bonds": 0}, "structure_from_the_learned_potentials": {"cell_angstrom": [10.5, 10.5, 29.0], "elements": "O O Si Si Si Si O Si O O O Si O O O O O O O O Si Si Si Si O O O O O O O Si O O O O O O Si O Si O O O Si Si Si Si O O Si Si Si O O O Si O O O O O O Si Si Si O O O O O O Hf O O O Hf O Hf O O Hf Hf O Hf O O O O Hf O Hf Hf O O O O O O O O O O O O O O O O Hf O O Hf Hf O Hf O O O O Hf Hf Hf O Hf Hf Hf Hf O O O O O O Hf O O O O Hf Hf O O Hf Mg Sr O Mg O Sr O Mg Sr O O Sr O Mg O O", "tags": "0100001111100111010100100100001000100110110110111110111110110001001100001121112222212221222111221122212121111112122221121212122112112221121121211111111111111111", "positions_angstrom": [[1.488, 1.186, 7.14], [3.874, 1.214, 10.468], [5.208, 3.607, 6.484], [2.001, 6.512, 8.705], [0.108, 1.765, 7.834], [2.524, 10.424, 6.914], [7.931, 2.203, 11.148], [8.874, 1.004, 11.717], [4.48, 2.355, 12.877], [10.207, 1.885, 11.985], [9.032, 0.798, 15.493], [10.142, 4.735, 8.134], [2.964, 9.984, 8.432], [9.416, 7.733, 10.114], [7.16, 8.701, 10.946], [8.596, 8.754, 14.884], [0.076, 7.246, 5.34], [0.636, 6.006, 12.276], [6.92, 10.474, 6.352], [5.58, 10.207, 12.502], [5.449, 0.636, 6.686], [6.545, 5.991, 6.625], [4.797, 6.06, 11.818], [3.738, 6.014, 6.349], [5.057, 3.62, 8.1], [6.713, 3.824, 9.956], [7.717, 6.801, 5.869], [5.443, 2.107, 6.007], [2.614, 6.814, 5.516], [1.752, 9.341, 5.982], [2.17, 6.988, 10.237], [5.653, 4.68, 9.163], [9.348, 0.839, 7.325], [1.266, 7.563, 7.708], [5.148, 7.61, 11.985], [9.539, 5.99, 7.313], [3.376, 6.123, 7.934], [5.822, 5.181, 12.749], [8.136, 3.724, 10.603], [9.103, 8.836, 6.455], [5.656, 9.052, 11.403], [0.4, 1.847, 9.429], [10.342, 3.314, 7.354], [1.2, 10.457, 11.114], [7.334, 4.782, 13.297], [9.23, 7.217, 6.269], [3.414, 1.563, 12.018], [9.143, 10.188, 14.341], [4.786, 5.432, 10.31], [9.265, 4.398, 9.579], [0.904, 1.554, 10.935], [4.172, 0.146, 9.311], [1.964, 6.8, 11.867], [2.774, 0.308, 13.0], [8.313, 4.772, 11.876], [1.971, 8.308, 12.521], [1.462, 9.843, 12.613], [7.96, 9.428, 8.549], [7.283, 3.287, 13.878], [9.096, 10.381, 10.62], [6.523, 4.466, 6.058], [3.907, 4.44, 5.921], [3.986, 0.092, 6.166], [8.453, 8.984, 10.03], [1.427, 7.761, 6.092], [8.323, 10.082, 7.123], [5.328, 6.789, 15.222], [3.273, 5.931, 12.41], [5.176, 6.732, 6.158], [1.083, 5.178, 8.745], [6.45, 5.825, 8.276], [5.37, 0.556, 8.306], [7.523, 2.008, 19.616], [0.163, 9.992, 13.598], [7.522, 4.288, 21.838], [1.962, 8.148, 19.236], [5.814, 9.802, 18.211], [9.397, 2.789, 19.738], [7.522, 8.069, 23.216], [0.527, 6.823, 21.635], [4.022, 4.294, 21.847], [5.772, 5.405, 22.121], [4.02, 8.072, 23.222], [9.493, 7.867, 18.923], [5.772, 0.161, 22.129], [0.522, 4.293, 21.847], [9.272, 1.523, 23.609], [5.701, 2.985, 19.867], [2.271, 1.528, 23.617], [4.022, 2.824, 23.24], [5.772, 1.525, 23.607], [0.536, 6.83, 19.519], [7.691, 6.926, 19.393], [3.733, 3.281, 18.4], [2.272, 9.22, 23.653], [2.272, 3.973, 23.66], [3.992, 5.778, 17.781], [2.188, 4.434, 15.854], [9.268, 3.969, 23.658], [0.525, 9.547, 21.837], [4.014, 1.575, 21.654], [9.274, 5.547, 19.957], [2.27, 6.778, 23.6], [0.446, 5.656, 17.796], [7.52, 1.571, 21.652], [0.91, 3.081, 18.373], [6.112, 1.195, 15.08], [5.852, 5.853, 19.847], [7.422, 6.444, 17.417], [7.151, 7.293, 15.637], [9.213, 0.368, 19.957], [4.01, 6.823, 21.636], [7.391, 2.302, 16.045], [0.524, 8.07, 23.221], [5.774, 9.216, 23.648], [2.272, 0.166, 22.134], [7.522, 9.543, 21.83], [4.091, 0.517, 17.911], [9.135, 3.561, 16.382], [4.02, 9.548, 21.837], [2.527, 9.633, 18.037], [0.522, 2.824, 23.241], [5.56, 4.402, 18.35], [9.273, 6.773, 23.589], [0.426, 1.398, 19.494], [9.272, 5.404, 22.121], [2.272, 5.41, 22.125], [4.124, 1.7, 19.569], [5.767, 0.471, 19.998], [5.775, 3.97, 23.659], [5.933, 3.677, 16.491], [2.34, 0.646, 19.99], [5.77, 6.776, 23.587], [0.524, 1.575, 21.654], [7.522, 2.822, 23.237], [7.118, 8.765, 19.195], [6.263, 8.98, 16.431], [9.271, 9.214, 23.647], [8.245, 0.4, 13.073], [9.552, 4.153, 18.256], [9.273, 0.16, 22.13], [4.398, 8.447, 18.529], [7.52, 6.817, 21.633], [2.263, 4.571, 17.818], [4.24, 7.422, 16.741], [9.06, 9.761, 17.572], [2.22, 5.521, 19.922], [9.648, 6.154, 11.079], [4.732, 9.344, 10.112], [4.545, 9.902, 14.743], [0.763, 0.132, 17.943], [6.293, 1.507, 13.184], [4.352, 4.219, 14.743], [2.924, 8.84, 16.3], [8.01, 5.87, 14.26], [0.05, 4.675, 14.792], [7.548, 3.809, 18.531], [3.824, 6.885, 19.623], [7.254, 1.091, 17.792], [2.09, 2.447, 11.578]]}, "structure_after_r2SCAN": {"cell_angstrom": [10.5, 10.5, 29.0], "elements": "O O Si Si Si Si O Si O O O Si O O O O O O O O Si Si Si Si O O O O O O O Si O O O O O O Si O Si O O O Si Si Si Si O O Si Si Si O O O Si O O O O O O Si Si Si O O O O O O Hf O O O Hf O Hf O O Hf Hf O Hf O O O O Hf O Hf Hf O O O O O O O O O O O O O O O O Hf O O Hf Hf O Hf O O O O Hf Hf Hf O Hf Hf Hf Hf O O O O O O Hf O O O O Hf Hf O O Hf Mg Sr O Mg O Sr O Mg Sr O O Sr O Mg O O", "tags": "0100001111100111010100100100001000100110110110111110111110110001001100001121112222212221222111221122212121111112122221121212122112112221121121211111111111111111", "positions_angstrom": [[1.488, 1.186, 7.14], [3.92, 1.257, 10.426], [5.208, 3.607, 6.484], [2.001, 6.512, 8.705], [0.108, 1.765, 7.834], [2.524, 10.424, 6.914], [8.019, 2.097, 10.91], [8.951, 0.946, 11.587], [4.557, 2.369, 12.81], [10.254, 1.84, 11.929], [9.169, 0.798, 15.311], [10.142, 4.735, 8.134], [2.964, 9.984, 8.432], [9.369, 7.63, 10.052], [7.201, 8.768, 10.947], [8.688, 8.737, 14.718], [0.076, 7.246, 5.34], [0.706, 6.093, 12.292], [6.92, 10.474, 6.352], [5.58, 10.229, 12.473], [5.449, 0.636, 6.686], [6.545, 5.991, 6.625], [4.859, 6.069, 11.764], [3.738, 6.014, 6.349], [5.057, 3.62, 8.1], [6.69, 3.834, 9.996], [7.717, 6.801, 5.869], [5.443, 2.107, 6.007], [2.614, 6.814, 5.516], [1.752, 9.341, 5.982], [2.197, 7.004, 10.219], [5.653, 4.68, 9.163], [9.348, 0.839, 7.325], [1.266, 7.563, 7.708], [5.212, 7.609, 11.935], [9.539, 5.99, 7.313], [3.376, 6.123, 7.934], [5.948, 5.163, 12.574], [8.165, 3.658, 10.5], [9.103, 8.836, 6.455], [5.682, 9.071, 11.387], [0.42, 1.879, 9.412], [10.342, 3.314, 7.354], [1.331, 10.488, 11.016], [7.441, 4.741, 13.151], [9.23, 7.217, 6.269], [3.459, 1.616, 11.966], [9.214, 10.179, 14.18], [4.754, 5.452, 10.258], [9.239, 4.356, 9.479], [0.97, 1.576, 10.896], [4.172, 0.146, 9.311], [2.052, 6.837, 11.849], [2.802, 0.384, 12.949], [8.432, 4.672, 11.771], [2.117, 8.355, 12.46], [1.555, 9.869, 12.518], [7.96, 9.428, 8.549], [7.368, 3.256, 13.719], [9.258, 10.28, 10.552], [6.523, 4.466, 6.058], [3.907, 4.44, 5.921], [3.986, 0.092, 6.166], [8.485, 8.941, 10.0], [1.427, 7.761, 6.092], [8.323, 10.082, 7.123], [5.49, 6.544, 15.005], [3.344, 5.946, 12.384], [5.176, 6.732, 6.158], [1.083, 5.178, 8.745], [6.45, 5.825, 8.276], [5.37, 0.556, 8.306], [7.721, 1.891, 19.316], [0.224, 9.958, 13.444], [7.72, 4.209, 21.527], [2.135, 8.075, 18.989], [5.987, 9.742, 17.898], [9.572, 2.718, 19.445], [7.721, 7.99, 22.906], [0.726, 6.743, 21.324], [4.221, 4.215, 21.536], [5.971, 5.326, 21.81], [4.219, 7.993, 22.911], [9.694, 7.829, 18.707], [5.971, 0.081, 21.818], [0.721, 4.214, 21.536], [9.47, 1.444, 23.298], [5.91, 2.895, 19.564], [2.47, 1.449, 23.306], [4.22, 2.745, 22.93], [5.971, 1.446, 23.296], [0.721, 6.754, 19.23], [7.893, 6.887, 19.121], [3.912, 3.215, 18.13], [2.471, 9.141, 23.342], [2.47, 3.893, 23.349], [4.184, 5.734, 17.531], [2.361, 4.446, 15.626], [9.467, 3.889, 23.348], [0.723, 9.468, 21.526], [4.213, 1.496, 21.343], [9.445, 5.456, 19.631], [2.469, 6.699, 23.289], [0.618, 5.614, 17.475], [7.719, 1.491, 21.341], [1.092, 3.032, 18.092], [6.291, 1.199, 14.978], [6.083, 5.775, 19.545], [7.664, 6.386, 17.137], [7.25, 7.225, 15.388], [9.412, 0.3, 19.647], [4.209, 6.744, 21.325], [7.579, 2.344, 15.896], [0.722, 7.991, 22.91], [5.973, 9.137, 23.338], [2.471, 0.087, 21.823], [7.721, 9.464, 21.519], [4.264, 0.456, 17.561], [9.357, 3.595, 16.057], [4.219, 9.468, 21.526], [2.697, 9.557, 17.801], [0.72, 2.744, 22.93], [5.736, 4.325, 18.078], [9.472, 6.694, 23.278], [0.621, 1.346, 19.2], [9.471, 5.325, 21.81], [2.47, 5.331, 21.814], [4.321, 1.617, 19.264], [5.941, 0.378, 19.689], [5.974, 3.891, 23.348], [6.054, 3.679, 16.222], [2.542, 0.564, 19.674], [5.969, 6.697, 23.276], [0.722, 1.496, 21.343], [7.72, 2.742, 22.926], [7.323, 8.71, 18.828], [6.194, 8.843, 16.103], [9.469, 9.134, 23.336], [8.284, 0.359, 12.927], [9.739, 4.082, 17.963], [9.472, 0.081, 21.819], [4.56, 8.412, 18.294], [7.719, 6.738, 21.322], [2.455, 4.517, 17.575], [4.435, 7.386, 16.456], [9.269, 9.691, 17.326], [2.401, 5.437, 19.616], [9.669, 6.161, 11.159], [4.735, 9.347, 10.105], [4.514, 10.172, 14.729], [0.954, 0.084, 17.656], [6.38, 1.504, 13.094], [4.472, 4.256, 14.56], [3.013, 8.731, 16.065], [8.165, 5.883, 14.011], [0.248, 5.069, 14.755], [7.734, 3.593, 18.088], [4.007, 6.823, 19.33], [7.43, 0.954, 17.521], [2.137, 2.504, 11.519]]}, "run_times": ["melt and quench of 2 cells with the learned potential PET-MAD, 64 runs (160 atoms): 1,977 to 6,755 s each on 4 vCPUs (AMD EPYC, Intel Xeon).", "r²SCAN relaxation, 128 runs (160 atoms): 87 to 1,146 s each on 16 vCPUs (AMD EPYC, Intel Xeon).", "HSE06 single point, 4 runs (160 atoms): 406 to 487 s each on 16 vCPUs (AMD EPYC)."]}